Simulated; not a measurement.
{"formula": "NaNbAs2O7", "space_group": "P1", "property": "orbital make-up of the electronic states", "method": {"name": "r²SCAN, with Löwdin's projections of the states", "program": "our DFT code", "known_error": "In our tests on 61 crystals, our DFT code and VASP agreed within 0.05 eV on a centre and 1 point on a share nine times in ten, but another choice of orbitals often changes a share by 10 to 60% of itself, and typically moves a centre by 0.1 eV, or by 0.3 for an early metal's d and 0.7 for a metal's p."}, "notes": ["Our DFT code projects the states on free atoms' orbitals, made orthogonal by Löwdin's method, and our own script averages over energy, so counts and shares are approximate.", "A shell's centre is the mean energy of the middle 80% of its filled states, over all its element's atoms, and its marks are the means around their 10% and 90% points. Its count includes its share of the bonds, so a formally empty shell has one too.", "What a shell has below the lowest energy that is counted, as in the 2s bands of N, O and F, is left out, so its count can be short.", "Energies are from the valence-band top, and states are counted down to −12 eV, or −17 for As 4s. A shell may have gaps between its marks, so its centre is a mean and needn't be a level. Weight in a distant band can pull a mark far out, and the centre too.", "The shares of the highest filled and the lowest empty state are means over any states that are degenerate with them. Those within 0.3 eV can differ, since a flatter band nearby can outweigh that state.", "The rest of the states lies in shells that aren't named, such as most elements' outer s, or in no orbital, as between the atoms. Most metals' empty p shells aren't projected on, so their neighbours' counts and shares take in part of that weight.", "The remaining notes are on the crystal's structure and ground state.", "In a wide-gap oxide of Ti, V, Nb, Ta, Mo or W, the gap in r²SCAN is typically 0 to 15% below the measured edge of absorption, by our tests."], "caution": "The crystal's structure or ground state is in some doubt; see the notes after the results.", "values": {"filled_shells": {"Nb 4d": {"electrons_per_atom": 2.6, "centre_eV": -3.52, "lower_mark_eV": -6.3, "upper_mark_eV": -1.5}, "As 4s": {"electrons_per_atom": 0.9, "centre_eV": -7.24, "lower_mark_eV": -9.8, "upper_mark_eV": -0.2}, "As 4p": {"electrons_per_atom": 1.4, "centre_eV": -4.3, "lower_mark_eV": -6.2, "upper_mark_eV": -0.7}, "O 2p": {"electrons_per_atom": 4.9, "centre_eV": -2.65, "lower_mark_eV": -6.1, "upper_mark_eV": -0.8}}, "shares_within_0.3_eV_of_the_valence_band_top_percent": {"O 2p": 62, "As 4s": 16, "As 4p": 15, "Nb 4d": 3, "the rest": 4}, "shares_within_0.3_eV_of_the_conduction_band_bottom_percent": {"Nb 4d": 68, "O 2p": 17, "As 4p": 6, "As 4s": 3, "the rest": 6}, "shares_of_the_highest_filled_state_percent": {"O 2p": 62, "As 4s": 18, "As 4p": 16, "Nb 4d": 1, "the rest": 3}, "shares_of_the_lowest_empty_state_percent": {"Nb 4d": 61, "O 2p": 17, "As 4p": 7, "As 4s": 6, "the rest": 9}}, "structure": {"cell": {"a": 5.2, "b": 5.15, "c": 6.555, "alpha": 103.32, "beta": 112.65, "gamma": 98.33}, "sites": [["Na", "1a", 0, 0, 0], ["Nb", "1a", 1.0123, 0.3228, 0.6015], ["As", "1a", 0.392, 0.8164, 0.4713], ["As", "1a", 0.5946, 0.5077, 0.1095], ["O", "1a", 0.1791, 0.0215, 0.3913], ["O", "1a", 0.3209, 0.6509, 0.6432], ["O", "1a", 0.3283, 0.2465, 0.8636], ["O", "1a", 0.324, 0.5571, 0.2241], ["O", "1a", 0.7627, 0.3022, 0.2761], ["O", "1a", 0.7473, -0.0259, 0.5898], ["O", "1a", 0.8919, 0.5364, 0.7695]], "relaxed_in": "r²SCAN", "starting_structure": "a calculated one from the Alexandria database"}, "ground_state": {"method": "r²SCAN", "program": "our DFT code", "energy_above_hull_meV_per_atom": 29, "magnetic_order": "none"}, "notes_on_the_results": {"notes": ["The remaining notes are on the crystal's structure and ground state.", "The crystal's relaxation moved far from the starting structure."]}, "run_times": {"this_property": ["Our DFT code, r²SCAN single point with density of states (11 atoms, 150 k-points, 1,440-point k-mesh for the density of states): 78 s on 16 vCPUs (Intel Xeon)."]}}